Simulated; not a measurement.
{"step": "AlH(CH3)2* → AlH(CH3)* + CH3*", "covered_by": "acac*, 4 in the cell, or 2.2 a nm²", "abbreviations": {"acac": "acetylacetonate, C5H7O2"}, "face": "θ-CuAl₂(001)", "about": "Part of a network of reactions for the thermal atomic layer deposition of CuAl2 on itself. The slab was cut from the crystal at rev-vdW-DF2's lattice (a = 6.044, c = 4.870 Å), and is 7.1 Å thick, with its lowest 55% of atoms held and Al outermost. In rev-vdW-DF2 it had the lowest surface energy of 29 endings of 9 low-index faces that aren't polar, each in its smallest cell, at chemical potentials midway between those of the film's equilibria with its two neighbouring solids. In rev-vdW-DF2's tests of this slab with Cl, CO and an adatom, a finer k-mesh than the energies' moved an energy of adsorption by up to 0.07 eV (5.8%), a wider cell (where the site was the same) by 0.02 eV (1.8%), and more held layers by 0.10 eV (8.0%), where the percentages are of those energies' mean size. The film is taken to be this form of the crystal, though it may grow in another, or be amorphous.", "method": "Plane-wave PAW DFT in our DFT code. rev-vdW-DF2 made the structures and vibrations, from starts that learned potentials proposed, and r²SCAN+rVV10, optB88-vdW and RPBE are single points on those structures. optB88-vdW is close kin to rev-vdW-DF2, so their agreement shows little. RPBE has no dispersion, so it binds large fragments too weakly, to the slab and to each other. A star marks what is adsorbed. Energies are electronic, with no zero-point energy unless they say so. PET-MAD ran with D3 dispersion. The slab is Al80Cu30, with its lowest 60 atoms held, in a cell of 1.83 nm² by 25 Å, with a dipole correction. Its k-mesh is 2×2 shifted for structures and 3×3 for energies, which are extrapolated from a Gaussian smearing of 0.2 eV. Each energy had a search for lower electronic states. rev-vdW-DF2's also tested for a magnet, and the other methods have spin only where it found one. In a bond or a structure the slab's atoms are marked (s) and the layer's (l), and z is from the slab's highest atom under the layer alone. Atoms count as bonded within 1.22 times the sum of their covalent radii plus 0.1 Å, and hollows of different stacking aren't told apart. Wavenumbers are with the slab held still, so by the reduced mass the stretch of a bond to one of its atoms is too low, by up to about half where that atom is much the lighter. The layer is held still too, so the stretch of a heavy atom's bond to one of its light atoms can be several times too low. The layer's copies are spectators, and whatever the equation names is added to them. Every structure has that same count, which stay whole on the slab but are arranged anew, and its energy is taken against the layer alone, as its own search arranged it, which needn't be the lowest way. What is added can squeeze the spectators into the rest of a small cell, which can cost more than on a wide face at this coverage. Only a metal atom that is added, bare or in a complex, may bond to spectators, and not if one of its ligands is their like. Any other bond to one counts as another species, and so as another step. Whether such a layer would form, or last at a process's temperature, isn't tested here. Each reactant and product is at its lowest found, in a cell of its own with the whole layer. But AlH(CH3)2* was sought by landing the free molecule, so a lower form may lie behind a barrier. A path may pass through such a form, and the values still count from the given one.", "the_layer_alone_in_rev-vdW-DF2": {"copies_by_their_bonds": {"C to 1 Al; O to 1 Al; O to 2 Al": 4}}, "search": "The learned potential PET-MAD began 18 scans and 40 guesses with the bonds half made, tried tops in 64 further arrangements of the spectators, and refined the lowest. DFT tried 3 of its lowest paths, and a lower one may exist. Moves between sites, of the spectators too, are taken to be faster than the step.", "known_errors": ["Against 15 barriers of small molecules on Ru, Rh, Ir and NiAl, derived from measurements (three are those of functionals that match molecular beams, one of them RPBE), the mean absolute error was 0.41 eV (46% of the mean size) in rev-vdW-DF2, 0.50 (55%) in r²SCAN+rVV10, 0.35 (39%) in optB88-vdW and 0.16 (18%) in RPBE. On average rev-vdW-DF2 put the 7 from the gas 0.56 eV (77%) too low, the 5 splittings on the surface 0.29 eV (31%) too low and the 3 recombinations 0.28 eV (22%) too high. In rev-vdW-DF2, 29 differences between them of over 0.2 eV (0.87 on average) were 58% off, and 86% had the right sign. So rev-vdW-DF2 missed our pass mark (0.2 eV and 25%, with differences under 50% off and 85% right in sign). RPBE met it. Trends between faces are barely tested. No measured case had a halogen, a precursor or a large ligand, or was on Mo or a silicide.", "In all 26 whole reactions that were checked against tabulated enthalpies (of metal halides, carbonyls and RuO₄), all four methods put the way from the gaseous precursor to the film too far uphill, by a mean 1.6 to 1.9 eV a molecule (47% to 57% of the mean size). Their spread doesn't show this error, and how it's shared among the steps is unknown.", "That check is of clean faces. Among spectators only two values were checked, water's binding among O on Ru and CO's barrier to burning among O on Rh (with 0.44 of a layer, against the measured 0.5), and the mean absolute error was 0.18 eV (20% of the mean size) in rev-vdW-DF2, 0.33 (37%) in r²SCAN+rVV10, 0.18 (21%) in optB88-vdW and 0.27 (30%) in RPBE. These are too few for a pass.", "A lower arrangement may exist. A fragment that is no step's reactant has seldom had such a start.", "Of 161 random states and tops on covered faces, a search twice as long from another seed found one lower by over 0.1 eV for 29 (18%), by 1.12 eV at most, and only a higher one for 25. It found one for 1 of the 2 that had none.", "In 14 random cases with no spin in the narrower cells, VASP's r²SCAN+rVV10 gave the saddles' heights over their two ends within 0.008 eV of this program's on average (1.0% of their mean size), and 0.04 eV at worst."], "outcome": "The top is a saddle that was converged on DFT's forces, with a negative curvature along its mode. DFT relaxations from its two sides gave the structures before and after it. Those could stop at 0.05 eV/Å, so either may be a shelf and no true minimum.", "top_above_the_reactants_eV": {"covered": {"rev-vdW-DF2": 0.03, "r²SCAN+rVV10": 0.06, "optB88-vdW": 0.02, "RPBE": 0.02, "range": "0.04 eV, of values near zero (0.04 eV without RPBE)"}, "clean": {"rev-vdW-DF2": 0.17, "r²SCAN+rVV10": 0.1, "optB88-vdW": 0.22, "RPBE": 0.28}}, "top_above_the_free_molecule_eV": {"covered": {"rev-vdW-DF2": -1.39, "r²SCAN+rVV10": -1.6, "optB88-vdW": -1.44, "RPBE": -0.35, "range": "1.25 eV, 105% of their mean size (0.21 eV without RPBE)", "signs": "agree"}, "clean": {"rev-vdW-DF2": -1.36, "r²SCAN+rVV10": -1.61, "optB88-vdW": -1.34, "RPBE": -0.69}}, "top_above_the_products_eV": {"covered": {"rev-vdW-DF2": 0.39, "r²SCAN+rVV10": 0.55, "optB88-vdW": 0.54, "RPBE": -0.34, "range": "0.89 eV, 196% of their mean size (0.16 eV without RPBE)"}, "clean": {"rev-vdW-DF2": 0.24, "r²SCAN+rVV10": 0.07, "optB88-vdW": 0.37, "RPBE": 0.47}}, "reaction_energy_eV": {"covered": {"rev-vdW-DF2": -0.36, "r²SCAN+rVV10": -0.49, "optB88-vdW": -0.52, "RPBE": 0.36, "range": "0.88 eV, 203% of their mean size (0.16 eV without RPBE)", "signs": "differ, but only by RPBE's"}, "clean": {"rev-vdW-DF2": -0.07, "r²SCAN+rVV10": 0.03, "optB88-vdW": -0.15, "RPBE": -0.19}}, "rise_of_the_top_from_the_clean_face_eV": {"rev-vdW-DF2": -0.03, "r²SCAN+rVV10": 0.01, "optB88-vdW": -0.1, "RPBE": 0.34, "range": "0.44 eV, 367% of their mean size (0.11 eV without RPBE)", "signs": "differ, but only by RPBE's"}, "entrance": "PET-MAD pressed the molecule through the layer onto the slab and lifted it off in several ways, and DFT relaxed only the highest point of the lowest one or two, with the height of its centre held and springs that keep its bonds from stretching far, which can raise it. A point whose layer then moved by over 0.8 Å is passed over, so the easiest way in may be lower. It lay 3.2 Å from the slab, and at -0.42 eV against the free molecule in rev-vdW-DF2. So no clear barrier over the gas was seen, but the potential may hide one further in. The layer moved by up to 0.8 Å in that relaxation, so a point further in may lie higher.", "rates": {"about": "By transition-state theory, at kT/h over the highest in free energy of the top and the two sides, with no tunnelling, diffusion or count of equivalent paths. Where two fragments meet, a constant is per site, and is to be multiplied by both coverages. The adsorbate's atoms vibrate harmonically on a rigid slab, with imaginary modes and those under 50 cm⁻¹ raised to that, which understates the entropy of what is loosely bound. They leave out the layer's own vibrations and the entropy of its arrangements.", "°C": [200, 300, 400], "forward": {"rev-vdW-DF2_zero_point_change_to_the_top_eV": -0.01, "rev-vdW-DF2_prefactor_over_the_top_at_300_°C_per_s": "4.6e+12", "log10_rate_constant_per_s": {"rev-vdW-DF2": [12.4, 12.5, 12.5], "r²SCAN+rVV10": [12.1, 12.2, 12.3], "optB88-vdW": [12.6, 12.6, 12.6], "RPBE": [9.3, 10.1, 10.6], "range": [3.3, 2.5, 2.0], "range_without_RPBE": [0.5, 0.4, 0.3]}}, "backward": {"rev-vdW-DF2_zero_point_change_to_the_top_eV": -0.03, "rev-vdW-DF2_prefactor_over_the_top_at_300_°C_per_s": "2.5e+12", "log10_rate_constant_per_s": {"rev-vdW-DF2": [8.5, 9.2, 9.7], "r²SCAN+rVV10": [6.8, 7.8, 8.5], "optB88-vdW": [6.9, 7.9, 8.6], "RPBE": [13.0, 13.1, 13.1], "range": [6.2, 5.3, 4.6], "range_without_RPBE": [1.7, 1.4, 1.2]}}, "from_the_gas": {"about": "Of an ideal gas that is trapped at every collision, and then either leaves or takes this step, on 15 sites a nm². It assumes a free way to where the path begins, which may be a ready hole in the layer, so the real chance may be orders of magnitude lower.", "collisions_per_site_and_s_at_10_Pa": [11000.0, 9600.0, 8900.0], "log10_chance_per_collision_if_the_way_in_is_free": {"rev-vdW-DF2": [0.0, 0.0, 0.0], "r²SCAN+rVV10": [0.0, 0.0, 0.0], "optB88-vdW": [0.0, 0.0, 0.0], "RPBE": [-6.2, -5.9, -5.7], "range": [6.2, 5.9, 5.7], "range_without_RPBE": [0.0, 0.0, 0.0]}}}, "in_rev-vdW-DF2": {"apart": {"AlH(CH3)2*": "Al to 3 Al and 1 Cu; C to 1 Al; H to 1 Al", "AlH(CH3)*": "Al to 3 Al and 1 Cu; H to 1 Al; Al to a spectator's O", "CH3*": "C to 1 Al"}, "along_the_path": {"before": {"eV_against_the_top_on_the_structures_mesh": -0.04, "parting_Al1–C6_Å": 2.18, "bonded": "Al to 3 Al and 1 Cu; C to 1 Al; H to 1 Al"}, "top": {"eV_against_the_top_on_the_structures_mesh": 0.0, "parting_Al1–C6_Å": 2.58, "bonded": "Al to 3 Al and 1 Cu; C to 1 Al; H to 1 Al"}, "after": {"eV_against_the_top_on_the_structures_mesh": -0.04, "parting_Al1–C6_Å": 3.2, "bonded": "Al to 3 Al and 1 Cu; C to 1 Al; H to 1 Al"}}, "at_the_top": {"bonds_to_the_slab_Å": {"Al1–Cu(s)": [2.47], "Al1–Al(s)": [2.73, 2.77, 2.86], "C6–Al(s)": [2.08], "H10–Al(s)": [1.79]}, "own_bonds_Å": {"Al1–C2": 1.98, "Al1–H10": 1.72}, "bader_charge_e": -0.49, "bader_charges_e": {"Al1": 1.82, "C2": -0.7, "C6": -0.79}, "work_function_eV": {"the_layer_alone": 3.4, "with_it": 3.43}, "wavenumbers_cm-1": "84i 87 113 134 142 181 195 214 221 399 547 590 605 639 651 664 1146 1158 1171 1363 1377 1393 1396 1407 2896 2930 2950 2999 3003 3029", "to_the_nearest_spectators_Å": ["H10–H(l) 2.55", "H3–H(l) 2.80", "H10–H(l) 2.83"], "structure_Å": "Al1 0.00 0.00 1.28; C2 0.70 0.71 2.99; H3 1.55 1.39 2.82; H4 1.03 -0.09 3.67; H5 -0.10 1.27 3.48; C6 -0.10 -2.42 2.18; H7 -0.49 -3.45 2.31; H8 0.85 -2.36 2.73; H9 -0.85 -1.79 2.69; H10 -1.71 0.01 1.35; Cu(s) 0.36 -0.34 -1.14; Al(s) 0.22 -2.61 0.13; Al(s) 0.12 2.18 -0.43; Al(s) -2.16 -0.58 -0.28; H(l) -3.64 -1.16 2.55; H(l) 0.61 3.94 2.13; H(l) -3.17 1.74 3.05"}}, "notes": ["Some of the clean face's values are from a cell of another width.", "Where a top lies below the reactants or the products, the barrier is only the rise to the higher of those."], "notes_on_the_results": {"doubts": ["AlH(CH3)2*, with the layer, moves an atom of the slab by about 1.09 Å, so it doesn't simply lie on the face as that was cut.", "AlH(CH3)*, with the layer, moves an atom of the slab by about 1.0 Å, so it doesn't simply lie on the face as that was cut.", "CH3*, with the layer, moves an atom of the slab by about 0.82 Å, so it doesn't simply lie on the face as that was cut.", "The top, with the layer, moves an atom of the slab by about 1.08 Å, so it doesn't simply lie on the face as that was cut.", "The top is taken against the reactant's rearranged layer too."]}, "run_times": ["a search for a fragment's layers with the learned potential PET-MAD (250 atoms): 6,349 s on 16 vCPUs (AMD EPYC).", "anneals by molecular dynamics, and relaxations with a learned potential, and not DFT (166 atoms): 135 s on one shared H100.", "relaxations with a learned potential, and not DFT (166 atoms): 4 s on one shared H100.", "rev-vdW-DF2 relaxation of a slab in our DFT code, 5 runs (166 atoms): 133 to 448 s each on 16 vCPUs (AMD EPYC).", "rev-vdW-DF2 single point on a slab in our DFT code, with a search for lower electronic states, 6 runs (166 to 176 atoms): 58 to 539 s each on 16 vCPUs (AMD EPYC, Intel Xeon).", "a search for a fragment's poses with the learned potential PET-MAD (120 atoms): 1,030 s on 16 vCPUs (AMD EPYC).", "a search for a step's saddles with the learned potential PET-MAD, 2 runs (120 to 176 atoms): 867 to 2,694 s each on 16 vCPUs (AMD EPYC, Intel Xeon).", "a search for a fragment's poses among spectators with the learned potential PET-MAD (176 atoms): 4,087 s on 16 vCPUs (AMD EPYC).", "rev-vdW-DF2 search for a saddle and its ends in our DFT code, with the learned potential PET-MAD choosing the steps (176 atoms): 2,001 s on 16 vCPUs (Intel Xeon).", "r²SCAN+rVV10 single point on a slab in our DFT code, with a search for lower electronic states, 3 runs (166 to 176 atoms): 240 to 1,592 s each on 16 vCPUs (AMD EPYC, Intel Xeon).", "optB88-vdW single point on a slab in our DFT code, with a search for lower electronic states, 3 runs (166 to 176 atoms): 94 to 672 s each on 16 vCPUs (AMD EPYC, Intel Xeon).", "RPBE single point on a slab in our DFT code, with a search for lower electronic states, 3 runs (166 to 176 atoms): 76 to 169 s each on 16 vCPUs (AMD EPYC, Intel Xeon).", "rev-vdW-DF2 force constants of an adsorbate by finite differences in our DFT code, 2 runs (176 atoms): 937 to 1,629 s each on 16 vCPUs (AMD EPYC)."]}